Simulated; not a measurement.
{"formula": "La3GeSi", "space_group": "Pmmn", "property": "plasma frequency and Fermi velocity", "method": {"name": "r²SCAN", "program": "The DFT code and BoltzTraP2 26.3.1", "known_error": "In our tests on 28 metals, its plasma frequencies missed the measured ones by 13% in the median and were mostly too high, most of all in the magnets Fe and FeSn, at 1.7 and 2.6 times the measured."}, "notes": ["BoltzTraP2 interpolated the bands from 2180 irreducible k-points. The sums over the Fermi surface are at 300 K, without spin–orbit coupling. The plasma frequency is Drude's, unscreened. All electrons are taken to have one mean free path λ, which isn't calculated. Correlations that make electrons heavier are left out.", "These are the figures of the magnetic order that is given, and can change much with that order."], "caution": "The crystal's structure or ground state is in some doubt; see the notes after the results.", "structure": {"origin_choice": 2, "cell": {"a": 4.59, "b": 9.253, "c": 6.714}, "sites": [["La", "2a", 0.25, 0.25, 0.2512], ["La", "4e", 0.25, 0.0463, 0.7555], ["Ge", "2b", 0.25, 0.75, 0.4369], ["Si", "2b", 0.25, 0.75, 0.0569]], "relaxed_in": "r²SCAN", "starting_structure": "a calculated one from the Alexandria database"}, "values": {"plasma_frequency_eV": 2.42, "rms_fermi_velocity_1e5_m_per_s": 3.05, "resistivity_times_mean_free_path_1e-16_ohm_m2": 28.6, "lowest_plasma_frequency_eV": 1.82, "highest_plasma_frequency_eV": 2.85, "resistivity_times_mean_free_path_along_best_axis_1e-16_ohm_m2": 21.4, "resistivity_times_mean_free_path_along_worst_axis_1e-16_ohm_m2": 43.0, "spin_polarisation_of_current_percent": 59}, "ground_state": {"method": "r²SCAN", "program": "dft", "energy_above_hull_meV_per_atom": 89, "magnetic_order": "ferromagnetic", "kind_of_order_is_decided_in_this_method": false}, "notes_on_the_results": {"notes": ["The plasma frequency is 2.85 eV along c, 2.48 along b and 1.82 along a, with a root mean square of 2.42.", "The resistivity times λ is 21.4 × 10⁻¹⁶ Ω m² along c, 28.8 along b and 43.0 along a, with a harmonic mean of 28.6.", "The mean plasma frequency is 2.16 eV for the majority spin and 1.10 eV for the minority spin, which add in squares. In these sums the two spins have 0.47 and 0.21 states per eV and atom, with root-mean-square velocities of 3.28 and 2.47 × 10⁵ m/s. With one relaxation time, the current's spin polarisation is 59%, in favour of the majority spin.", "The remaining notes are on the crystal's structure and ground state.", "The magnetic order is undecided, since the lowest states are too close to rank with confidence. DFT often gives a metal weak moments that the real one lacks, so this one's may not be real."]}, "run_times": {"this_property": ["r²SCAN single point with band energies, 11 runs (10 atoms, 320 k-points, spin-polarised): from 41 s (bands at 132 k-points) to 76 s (bands at 727 k-points) on 16 vCPUs, summing to 11 min.", "BoltzTraP2, band interpolation and Boltzmann transport, 5 runs (10 atoms, 16 bands): from 3 s (60 irreducible k-points) to 26 s (2,180 irreducible k-points) on 4 vCPUs (AMD EPYC), summing to 44 s.", "Together these used 3.0 vCPU-hours."]}}